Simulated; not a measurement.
{"formula": "VFe14Ir", "space_group": "Cmmm", "property": "magnetic ground state among collinear orders", "method": {"name": "r²SCAN", "program": "dft", "known_error": "On metals of V to Ni other than oxides and halides in our tests, it told rightly whether a magnet has a net moment or is an antiferromagnet in 82 of 96, made strong magnets' net moments 14% too large on average, and gave moments to 13 of 22 that have no magnetic order. Its competing phases and elements may have used any of our builds. Put on one zero, their energies agreed within 0.13 meV per atom in nine of ten, but about one magnetic run in fifty ended in another state."}, "notes": ["The moments are spins alone, and a site's is that within a sphere whose radius is about 0.4 of its atom's shortest bond.", "A label such as Fe1 counts that element's sites, in the structure's order.", "The values with spin–orbit coupling rest on a further run, with no atom moved and the spins started along c. All the others leave it out.", "Moments that are too large can reverse the polarisation's sign, as they do in iron.", "In our tests r²SCAN made most magnetic metals' net moments too large, a few by over half. A weak moment can be several times too large, and even a large one may not be real."], "caution": "Some of these results are doubtful; see the notes after them.", "structure": {"cell": {"a": 5.764, "b": 8.218, "c": 8.135}, "sites": [["V", "2a", 0, 0, 0], ["Fe", "2c", 0.5, 0, 0.5], ["Fe", "2d", 0, 0, 0.5], ["Fe", "4e", 0.25, 0.25, 0], ["Fe", "4f", 0.25, 0.25, 0.5], ["Fe", "8n", 0, 0.2508, 0.2524], ["Fe", "8o", 0.2477, 0, 0.2562], ["Ir", "2b", 0.5, 0, 0]], "relaxed_in": "r²SCAN", "starting_structure": "a calculated one from the Alexandria database"}, "values": {"magnetic_order": "ferrimagnetic", "kind_of_order_is_decided_in_this_method": true, "net_moment_μB_per_formula_unit": 35.11, "magnetisation_T": 2.12, "site_moments_μB": {"V": -1.94, "Fe1": 2.81, "Fe2": 2.75, "Fe3": 2.75, "Fe4": 2.81, "Fe5": 2.76, "Fe6": 2.78, "Ir": 0.67}, "spin_polarisation_at_fermi_level_percent": -38, "with_spin_orbit": {"sizes_of_spin_moments_μB": {"V": 1.92, "Fe": 2.78, "Ir": 0.67}, "net_spin_moment_μB_per_formula_unit": 35.35}, "without_it_on_the_same_k_points": {"sizes_of_spin_moments_μB": {"V": 1.93, "Fe": 2.79, "Ir": 0.69}, "net_spin_moment_μB_per_formula_unit": 35.41}, "list_of_orders": [{"order": "the ground state's order (spins opposed in none of the Fe2–Fe6 pairs at 2.44 Å, none of the Fe1–Fe6 pairs at 2.46 Å, none of the Fe3–Fe5 pairs at 2.51 Å and all of the Fe3–V pairs at 2.51 Å)", "energy_meV_per_magnetic_atom": 0}, {"order": "spins opposed in none of the Fe2–Fe6 pairs at 2.44 Å, none of the Fe1–Fe6 pairs at 2.46 Å, half of the Fe3–Fe5 pairs at 2.51 Å and half of the Fe3–V pairs at 2.51 Å", "energy_meV_per_magnetic_atom": 80}, {"order": "spins opposed in none of the Fe2–Fe6 pairs at 2.44 Å, all of the Fe1–Fe6 pairs at 2.46 Å, none of the Fe3–Fe5 pairs at 2.51 Å and all of the Fe3–V pairs at 2.51 Å", "energy_meV_per_magnetic_atom": 111}, {"order": "spins opposed in all of the Fe2–Fe6 pairs at 2.44 Å, none of the Fe1–Fe6 pairs at 2.46 Å, 1/4 of the Fe3–Fe5 pairs at 2.51 Å and all of the Fe3–V pairs at 2.51 Å", "energy_meV_per_magnetic_atom": 197}]}, "ground_state": {"method": "r²SCAN", "program": "dft", "energy_above_hull_meV_per_atom": 0}, "notes_on_the_results": {"notes": ["By their coarse meshes of k-points, the list's energies can be several meV off.", "The polarisation is averaged over about 0.1 eV, and is negative since it favours the minority spin.", "Spins are parallel out to 2.48 Å, and opposed in all of the Fe3–V pairs at 2.51 Å and in none of the Fe5–Fe6 pairs at 2.51 Å.", "This is the lowest state found from 90 collinear starts. The list's distances and energies, per V or Fe atom, are from rougher runs with fewer k-points, on the structure relaxed from parallel spins. Some spins of a parallel start turned over by themselves, so there is no relaxed parallel state to compare with. The list leaves out further states, from +144 up."]}}